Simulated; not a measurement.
{"formula": "KC4O3SF9", "space_group": "P-1", "property": "Bader charges", "method": {"name": "r²SCAN+rVV10, with Bader's analysis of the density", "program": "our DFT code", "known_error": "In our tests on over 100 crystals, our DFT code's and VASP's mean charges of an element differed by 0.01 e in the median, and by about 0.3 e at most, in perchlorates, where our DFT code's match a calculation with all the electrons."}, "notes": ["Sites are numbered by element in the order of the structure's list, and are given only where an element's atoms differ by 0.05 e or more.", "A Bader charge is not an oxidation state: in a salt it's usually smaller, and in an alloy it also counts how the atoms share the space.", "Our own script averages the atoms' charges, and gives any maximum of the density on a bond between two like atoms of a non-metal or metalloid to those atoms.", "The remaining notes are on the crystal's structure and ground state.", "The gap of a halide in r²SCAN+rVV10 is typically 25 to 35% too narrow, by our tests."], "structure": {"cell": {"a": 4.98, "b": 5.441, "c": 16.671, "alpha": 83.07, "beta": 86.18, "gamma": 87.32}, "sites": [["K", "2i", 0.0261, 0.2513, 0.0834], ["C", "2i", 0.32, 0.798, 0.4253], ["C", "2i", 0.3138, 0.6392, 0.354], ["C", "2i", 0.3846, 0.7843, 0.2694], ["C", "2i", 0.4774, 0.614, 0.2039], ["O", "2i", 0.1906, 0.7551, 0.0789], ["O", "2i", 0.3406, 0.3848, 0.9454], ["O", "2i", 0.4481, 0.9809, 0.8974], ["S", "2i", 0.4702, 0.7685, 0.0979], ["F", "2i", 0.0649, 0.5532, 0.3549], ["F", "2i", 0.1737, 0.0082, 0.4101], ["F", "2i", 0.1621, 0.9184, 0.2457], ["F", "2i", 0.2162, 0.6704, 0.4924], ["F", "2i", 0.2691, 0.4729, 0.7833], ["F", "2i", 0.3151, 0.4181, 0.2119], ["F", "2i", 0.4182, 0.0602, 0.7238], ["F", "2i", 0.4279, 0.1491, 0.563], ["F", "2i", 0.5089, 0.5535, 0.6325]], "relaxed_in": "r²SCAN+rVV10", "starting_structure": "a measured one from the Crystallography Open Database"}, "values": {"mean_charges_e": {"K": 0.91, "C": 1.43, "O": -1.4, "S": 3.5, "F": -0.66}, "charges_of_unlike_sites_e": {"C1": 1.97, "C2": 1.31, "C3": 1.29, "C4": 1.15}, "mean_basin_volumes_Å3": {"K": 19.0, "C": 3.8, "O": 16.3, "S": 4.8, "F": 14.4}}, "ground_state": {"method": "r²SCAN+rVV10", "program": "our DFT code", "energy_above_hull_meV_per_atom": 148, "magnetic_order": "none"}, "notes_on_the_results": {"notes": ["The basins leave out 3% of the cell, where the density is under 0.001 electrons per bohr³.", "The remaining notes are on the crystal's structure and ground state.", "Its volume ends 6% smaller than in the measured structure from which it began. The calculation leaves out thermal and zero-point expansion."]}, "run_times": {"this_property": ["Our DFT code, r²SCAN+rVV10 single point with Bader charges (36 atoms, 98 k-points): 46 s on 16 vCPUs (AMD EPYC)."]}}